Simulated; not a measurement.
{"formula": "Cu2MgGeTe4", "space_group": "I-42m", "property": "electronic permittivity and Born charges", "method": {"name": "HSE06 perturbation theory, with the ions held, on the structure from r²SCAN+rVV10", "program": "dft", "known_error": "In our tests of HSE06 on 19 crystals without moments, the electronic permittivity was typically 2% from the measured one, and at worst 35% too low."}, "notes": ["The structure's stability wasn't tested in HSE06.", "The remaining notes are on the crystal's structure and ground state.", "The ground state's two gaps alone don't show whether spin–orbit coupling has inverted the bands.", "r²SCAN+rVV10 puts Cu's and Ag's filled d levels too high, so such a compound's gap is typically 0.6 to 1.1 eV too narrow, and can close.", "With spin–orbit coupling a gap in r²SCAN+rVV10 is usually too narrow, unless the bands are inverted, so it needn't be nearer the real one than the gap without."], "caution": "Some of these results are doubtful; see the notes after them.", "structure": {"cell": {"a": 6.142, "c": 11.887}, "sites": [["Cu", "4d", 0, 0.5, 0.25], ["Mg", "2a", 0, 0, 0], ["Ge", "2b", 0, 0, 0.5], ["Te", "8i", 0.2379, 0.2379, 0.3636]], "relaxed_in": "r²SCAN+rVV10", "starting_structure": "a calculated one from the Alexandria database"}, "values": {"electronic_permittivity": null, "refractive_index": null, "principal_refractive_indices": null, "birefringence": null, "reflectance_below_the_gap": null, "electronic_polarisability_Å3_per_formula_unit": null, "electronic_permittivity_tensor": null, "born_charges_e": null}, "ground_state": {"method": "r²SCAN+rVV10", "program": "dft", "energy_above_hull_meV_per_atom": 31, "magnetic_order": "none"}, "notes_on_the_results": {"notes": ["The numbers that follow are only as calculated, and are too unsure to count as results. The response to a field didn't converge with the k-points of our usual mesh, and no finer one was run.", "Electronic permittivity ε∞, with the ions held: 8.17 in the plane of a and b and 9.31 along c, with a mean of 8.55. Well below the gap and above the vibrations, the mean gives a refractive index of 2.924, and the birefringence is 0.193, with the higher index for a field along c.", "Born charges in e, as means over directions: Cu +0.76, Mg +2.11 (principal values +1.69, +2.33 and +2.33), Ge +2.22 (principal values +2.01, +2.01 and +2.65), Te −1.46 (principal values −2.07, −1.19 and −1.12).", "Where the gap without exact exchange is narrow or closed, as it is here, HSE06's electronic permittivity can be far off.", "Spin–orbit coupling may invert the bands, and these values, which leave it out, could then be far off."]}, "run_times": {"this_property": ["HSE06 single point (8 atoms, 32 k-points): 23 s on 16 vCPUs (AMD EPYC).", "HSE06 DFPT permittivity and Born charges with their ground state (8 atoms, 32 k-points): 15 min on 16 vCPUs (AMD EPYC).", "Together these used 4.1 vCPU-hours."]}}